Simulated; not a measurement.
{"formula": "LaY5In3", "space_group": "P6_3/mcm", "property": "plasma frequency and Fermi velocity", "method": {"name": "r²SCAN", "program": "The DFT code and BoltzTraP2 26.3.1", "known_error": "In our tests on 28 metals, its plasma frequencies missed the measured ones by 13% in the median and were mostly too high, most of all in the magnets Fe and FeSn, at 1.7 and 2.6 times the measured."}, "notes": ["BoltzTraP2 interpolated the bands from 1600 irreducible k-points. The sums over the Fermi surface are at 300 K, without spin–orbit coupling. The plasma frequency is Drude's, unscreened. All electrons are taken to have one mean free path λ, which isn't calculated. Correlations that make electrons heavier are left out.", "These are the figures of the magnetic order that is given, and can change much with that order.", "The remaining notes are on the crystal's structure and ground state.", "r²SCAN can give a metal moments that are too large, or that the real one lacks, and can choose the wrong order."], "values": {"plasma_frequency_eV": 1.96, "rms_fermi_velocity_1e5_m_per_s": 2.4, "resistivity_times_mean_free_path_1e-16_ohm_m2": 34.2, "lowest_plasma_frequency_eV": 1.67, "highest_plasma_frequency_eV": 2.43, "resistivity_times_mean_free_path_along_best_axis_1e-16_ohm_m2": 22.6, "resistivity_times_mean_free_path_along_worst_axis_1e-16_ohm_m2": 46.1, "spin_polarisation_of_current_percent": 6}, "structure": {"cell": {"a": 9.406, "c": 6.822}, "sites": [["La", "2b", 0, 0, 0], ["Y", "4d", "1/3", "2/3", 0], ["Y", "6g", 0.3278, 0, 0.25], ["In", "6g", 0.6564, 0, 0.25]], "relaxed_in": "r²SCAN", "starting_structure": "a calculated one from the Alexandria database"}, "ground_state": {"method": "r²SCAN", "program": "dft", "energy_above_hull_meV_per_atom": 10, "magnetic_order": "ferromagnetic"}, "notes_on_the_results": {"notes": ["The plasma frequency is 1.67 eV in the ab plane and 2.43 along c, with a root mean square of 1.96.", "The resistivity times λ is 46.1 × 10⁻¹⁶ Ω m² in the ab plane and 22.6 along c, with a harmonic mean of 34.2.", "The mean plasma frequency is 1.42 eV for the majority spin and 1.35 eV for the minority spin, which add in squares. In these sums the two spins have 0.57 and 0.17 states per eV and atom, with root-mean-square velocities of 1.99 and 3.40 × 10⁵ m/s. With one relaxation time, the current's spin polarisation is 6%, in favour of the majority spin."]}, "run_times": {"this_property": ["r²SCAN single point with band energies, 13 runs (18 atoms, 216 k-points, spin-polarised): from 49 s (bands at 20 k-points) to 3.2 min (bands at 534 k-points) on 16 vCPUs, summing to 25 min.", "BoltzTraP2, band interpolation and Boltzmann transport, 6 runs (18 atoms): from 4 s (24 bands, 20 irreducible k-points) to 34 s (25 bands, 1,600 irreducible k-points) on 4 vCPUs, summing to 71 s.", "Together these used 6.8 vCPU-hours."]}}